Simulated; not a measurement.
{"formula": "HgB2F6", "space_group": "C2/c", "property": "spin–orbit splittings at the band edges", "method": {"name": "r²SCAN with spin–orbit coupling", "program": "dft", "known_error": "In our tests on 11 semiconductors with no atom heavier than tellurium, r²SCAN's split-off energies were typically 5% under the measured ones (in Carrier and Wei, arXiv:cond-mat/0403409), while its gaps are usually too narrow, and its spin splittings have had only one test against measurement (Sakano et al., arXiv:1205.3005)."}, "notes": ["The bands, and so the gap, were made self-consistent with spin–orbit coupling, with no atom moved.", "The crystal has an inversion, which with time reversal keeps every level twofold, so no band's spins are split.", "Coordinates of k are in the reciprocal axes of the conventional cell.", "The remaining notes are on the crystal's structure and ground state.", "The gap of a halide in r²SCAN+rVV10 is typically 25 to 35% too narrow, by our tests."], "caution": "The crystal's structure or ground state is in some doubt; see the notes after the results.", "structure": {"cell": {"a": 12.439, "b": 11.151, "c": 4.599, "beta": 106.97}, "sites": [["Hg", "4e", 0, 0.1026, 0.25], ["B", "8f", 0.1649, 0.3891, 0.0043], ["F", "8f", 0.1193, 0.3175, 0.7762], ["F", "8f", 0.1052, 0.4295, 0.1789], ["F", "8f", 0.2281, 0.0833, 0.9289]], "relaxed_in": "r²SCAN+rVV10", "starting_structure": "a calculated one from the Alexandria database"}, "values": {"r²SCAN_gap_without_the_coupling_eV": 3.47, "r²SCAN_gap_with_the_coupling_eV": 3.43, "valence_top_at": "Γ", "conduction_bottom_at": "zone-boundary point k = (1, 0, 0)", "valence_spin_splitting_meV": 0, "valence_spin_splitting_coefficient_α_eV_Å": 0, "conduction_spin_splitting_meV": 0, "conduction_spin_splitting_coefficient_α_eV_Å": 0}, "ground_state": {"method": "r²SCAN+rVV10", "program": "dft", "energy_above_hull_meV_per_atom": 72, "magnetic_order": "none"}, "notes_on_the_results": {"notes": ["Without the coupling, neither edge is a threefold level that lies clear of the other bands, so no split-off energy is given.", "The remaining notes are on the crystal's structure and ground state.", "The crystal's relaxation moved far from the starting structure."]}, "run_times": {"this_property": ["r²SCAN single point (18 atoms, 36 k-points): 14 s on 4 vCPUs (Intel Xeon).", "r²SCAN single point (18 atoms, 144 k-points): 8 s on 16 vCPUs (Intel Xeon).", "r²SCAN single point with band energies (18 atoms, 36 k-points, bands at 86 k-points): 22 s on 16 vCPUs (Intel Xeon).", "r²SCAN single point with band energies (18 atoms, 36 k-points, bands at 10 k-points): 16 s on 4 vCPUs (Intel Xeon).", "r²SCAN+SOC single point with band energies (18 atoms, 36 k-points, with a search for the band edges over many further k-points): 13 s on 16 vCPUs (Intel Xeon).", "Together these used 13 vCPU-minutes."]}}